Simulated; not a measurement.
{"formula": "Ag2BiF5", "space_group": "Pnma", "property": "Bader charges", "method": {"name": "r²SCAN, with Bader's analysis of the density", "program": "our DFT code", "known_error": "In our tests on over 100 crystals, our DFT code's and VASP's mean charges of an element differed by 0.01 e in the median, and by about 0.3 e at most, in perchlorates, where our DFT code's match a calculation with all the electrons."}, "notes": ["A Bader charge is not an oxidation state: in a salt it's usually smaller, and in an alloy it also counts how the atoms share the space.", "Our own script averages the atoms' charges, and gives any maximum of the density on a bond between two like atoms of a non-metal or metalloid to those atoms.", "The values leave out spin–orbit coupling.", "The remaining notes are on the crystal's structure and ground state.", "r²SCAN puts Cu's and Ag's filled d levels too high, so such a compound's gap is typically 1 to 2 eV too narrow, and can close.", "With spin–orbit coupling a gap in r²SCAN is usually too narrow, so it needn't be nearer the real one than the gap without."], "caution": "The crystal's structure or ground state is in some doubt; see the notes after the results.", "structure": {"cell": {"a": 9.92, "b": 7.361, "c": 6.255}, "sites": [["Ag", "8d", 0.1665, 0.0066, 0.0442], ["Bi", "4c", 0.0071, 0.25, 0.5778], ["F", "4c", 0.0036, 0.25, 0.9484], ["F", "4c", 0.1804, 0.25, 0.3489], ["F", "4c", 0.2797, 0.25, 0.8148], ["F", "8d", 0.0885, 0.5421, 0.6572]], "relaxed_in": "r²SCAN", "starting_structure": "a calculated one from the Alexandria database"}, "values": {"mean_charges_e": {"Ag": 0.8, "Bi": 2.24, "F": -0.77}, "mean_basin_volumes_Å3": {"Ag": 17.7, "Bi": 15.8, "F": 12.6}}, "ground_state": {"method": "r²SCAN", "program": "our DFT code", "energy_above_hull_meV_per_atom": 21, "magnetic_order": "none"}, "notes_on_the_results": {"notes": ["The remaining notes are on the crystal's structure and ground state.", "The ground state's band edges weren't searched for again with spin–orbit coupling, so its gap with that may be too wide."]}, "run_times": {"this_property": ["Our DFT code, r²SCAN single point with Bader charges (32 atoms, 90 k-points): 17 s on 16 vCPUs (AMD EPYC)."]}}